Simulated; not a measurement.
{"formula": "Ba2Sr3GaAl5", "space_group": "P-6m2", "property": "Bader charges", "method": {"name": "r²SCAN, with Bader's analysis of the density", "program": "our DFT code", "known_error": "In our tests on over 100 crystals, our DFT code's and VASP's mean charges of an element differed by 0.01 e in the median, and by about 0.3 e at most, in perchlorates, where our DFT code's match a calculation with all the electrons."}, "notes": ["Sites are numbered by element in the order of the structure's list, and are given only where an element's atoms differ by 0.05 e or more.", "A Bader charge is not an oxidation state: in a salt it's usually smaller, and in an alloy it also counts how the atoms share the space.", "Our own script averages the atoms' charges, and gives any maximum of the density on a bond between two like atoms of a non-metal or metalloid to those atoms.", "Electrons between the atoms, as in an electride, count as an atom's unless the density has a maximum there."], "caution": "The crystal's structure or ground state is in some doubt; see the notes after the results.", "structure": {"cell": {"a": 5.89, "c": 10.946}, "sites": [["Ba", "2g", 0, 0, 0.1954], ["Sr", "1c", "1/3", "2/3", 0], ["Sr", "2i", "2/3", "1/3", 0.3265], ["Ga", "1e", "2/3", "1/3", 0], ["Al", "2h", "1/3", "2/3", 0.3134], ["Al", "3k", 0.1596, 0.8404, 0.5]], "relaxed_in": "r²SCAN", "starting_structure": "a calculated one from the Open Quantum Materials Database"}, "values": {"mean_charges_e": {"Ba": 1.02, "Sr": 1.24, "Ga": -2.05, "Al": -0.74}, "charges_of_unlike_sites_e": {"Al1": -1.0, "Al2": -0.57}, "mean_basin_volumes_Å3": {"Ba": 32.2, "Sr": 22.1, "Ga": 54.5, "Al": 28.7}}, "ground_state": {"method": "r²SCAN", "program": "our DFT code", "energy_above_hull_meV_per_atom": 21, "magnetic_order": "ferromagnetic", "kind_of_order_is_decided_in_this_method": false}, "notes_on_the_results": {"notes": ["The remaining notes are on the crystal's structure and ground state.", "The magnetic order is undecided, since the lowest states are too close to rank with confidence. DFT often gives a metal weak moments that the real one lacks, so this one's may not be real."]}, "run_times": {"this_property": ["Our DFT code, r²SCAN single point with Bader charges (11 atoms, 405 k-points, spin-polarised): 37 s on 16 vCPUs (AMD EPYC)."]}}